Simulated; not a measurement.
{"formula": "MgTe2F10", "space_group": "Ibam", "property": "spin–orbit splittings at the band edges", "method": {"name": "r²SCAN with spin–orbit coupling", "program": "dft", "known_error": "In our tests on 11 semiconductors with no atom heavier than tellurium, r²SCAN's split-off energies were typically 5% under the measured ones (in Carrier and Wei, arXiv:cond-mat/0403409), while its gaps are usually too narrow, and its spin splittings have had only one test against measurement (Sakano et al., arXiv:1205.3005)."}, "notes": ["The bands, and so the gap, were made self-consistent with spin–orbit coupling, with no atom moved.", "The crystal has an inversion, which with time reversal keeps every level twofold, so no band's spins are split.", "Coordinates of k are in the reciprocal axes of the conventional cell.", "The remaining notes are on the crystal's structure and ground state.", "The gap of a halide in r²SCAN+rVV10 is typically 25 to 35% too narrow, by our tests."], "structure": {"cell": {"a": 4.365, "b": 17.076, "c": 9.415}, "sites": [["Mg", "4a", 0, 0, 0.25], ["Te", "8j", 0.0717, 0.3521, 0], ["F", "8j", 0.2245, 0.5674, 0], ["F", "16k", 0.2052, 0.3075, 0.364], ["F", "16k", 0.2354, 0.429, 0.1554]], "relaxed_in": "r²SCAN+rVV10", "starting_structure": "a guess, made by putting other elements into another crystal's structure, and relaxing or resizing it with learned potentials"}, "values": {"r²SCAN_gap_without_the_coupling_eV": 5.73, "r²SCAN_gap_with_the_coupling_eV": 5.65, "valence_top_at": "near k = (0.44, 1, 0)", "conduction_bottom_at": "Γ", "valence_spin_splitting_meV": 0, "valence_spin_splitting_coefficient_α_eV_Å": 0, "conduction_spin_splitting_meV": 0, "conduction_spin_splitting_coefficient_α_eV_Å": 0}, "ground_state": {"method": "r²SCAN+rVV10", "program": "dft", "energy_above_hull_meV_per_atom": 55, "magnetic_order": "none"}, "notes_on_the_results": {"notes": ["Without the coupling, neither edge is a threefold level that lies clear of the other bands, so no split-off energy is given.", "The remaining notes are on the crystal's structure and ground state.", "The crystal's relaxation began in space group C2/c with 26 atoms in the primitive cell, and ended within 0.03 Å of the higher symmetry of space group Ibam."]}, "run_times": {"this_property": ["r²SCAN single point (26 atoms, 36 k-points): 13 s on 4 vCPUs (AMD EPYC).", "r²SCAN single point (26 atoms, 135 k-points): 13 s on 16 vCPUs (AMD EPYC).", "r²SCAN single point with band energies, 2 runs (26 atoms, 36 k-points): 8 s (bands at 15 k-points) and 12 s (bands at 65 k-points) on 16 vCPUs (AMD EPYC).", "r²SCAN+SOC single point with band energies (26 atoms, 36 k-points, with a search for the band edges over many further k-points): 21 s on 16 vCPUs (AMD EPYC).", "Together these used 15 vCPU-minutes."]}}